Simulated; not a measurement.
{"formula": "LaMoO4Cl", "space_group": "P2_1/c", "property": "refractive index and optical absorption", "method": {"name": "r²SCAN by independent particles, moved to HSE06's gap, without excitons, local fields, phonons or spin–orbit coupling", "program": "dft", "known_error": "In our tests on 54 crystals with direct gaps over 1.2 eV, it missed the refractive index measured below the gap by 3% on average, while Abbe numbers were about a quarter too high, and absorption near the edge was often only half the measured."}, "notes": ["r²SCAN misplaces the f levels of La, so the transitions from or to them are unreliable.", "The onsets share the error of HSE06's gap. In our tests on 35 oxides of early transition metals to which it gave over 4 eV, HSE06's gap was always wider than the measured one, mostly an edge of absorption, by 1.0 eV on average.", "The remaining notes are on the crystal's structure and ground state.", "In a wide-gap oxide of Ti, V, Nb, Ta, Mo or W, the gap in r²SCAN is typically 0 to 15% below the measured edge of absorption, by our tests."], "caution": "The crystal's structure or ground state is in some doubt; see the notes after the results.", "values": {"refractive_index_at_long_wavelengths": 2.09, "electronic_permittivity": 4.35, "refractive_index_at_589_nm": 2.14, "refractive_index_at_589_nm_by_polarisation": {"along c": 2.12, "along b": 2.14, "along a": 2.16}, "birefringence_at_long_wavelengths": 0.036, "birefringence_at_589_nm": 0.039, "abbe_number": 27, "onset_of_direct_absorption_at_1_per_μm_eV": 4.54, "onset_above_band_gap_eV": 0.4, "onset_of_direct_absorption_at_10_per_μm_eV": 4.95, "direct_absorption_at_589_nm_per_μm": 0, "efficiency_of_an_ideal_solar_cell_0.5_μm_thick_by_direct_absorption_percent": 0.0}, "structure": {"cell": {"a": 19.237, "b": 5.837, "c": 8.022, "beta": 90.04}, "sites": [["La", "4e", 0.1045, 0.199, 0.1273], ["La", "4e", 0.3956, 0.7002, 0.3781], ["Mo", "4e", 0.1789, 0.7477, 0.4127], ["Mo", "4e", 0.3212, 0.2435, 0.6618], ["O", "4e", 0.1332, 0.0175, 0.4012], ["O", "4e", 0.1357, 0.0101, 0.8462], ["O", "4e", 0.1728, 0.6857, 0.6282], ["O", "4e", 0.2321, 0.2402, 0.6205], ["O", "4e", 0.2681, 0.7337, 0.8741], ["O", "4e", 0.327, 0.1841, 0.8777], ["O", "4e", 0.3641, 0.5182, 0.651], ["O", "4e", 0.3673, 0.5095, 0.0969], ["Cl", "4e", 0.0117, 0.7393, 0.6244], ["Cl", "4e", 0.4882, 0.2401, 0.8727]], "relaxed_in": "r²SCAN", "starting_structure": "a calculated one from the Materials Project"}, "ground_state": {"method": "r²SCAN", "program": "dft", "energy_above_hull_meV_per_atom": 0, "magnetic_order": "none"}, "notes_on_the_results": {"notes": ["Every transition is moved up by 0.90 eV, which makes the least direct gap 4.14 eV, as in HSE06. That is also its band gap.", "The transition across r²SCAN's least direct gap, at Γ, is forbidden or nearly so: its Kane energy 2|p|²/m is under 0.01 eV. The first transition at that point whose mean Kane energy is 1 eV or more lies 1.21 eV higher.", "Direct absorption that is under 1 per μm, but can still matter in a thick piece, begins at the least direct gap of 4.14 eV.", "Some polarisation reaches 1 per μm at 4.47 eV, and at 4.70 eV all of them do, a spread of 0.23 eV. The first polarisation lies along b and the last nearly perpendicular to the ab plane, 90° apart.", "Up to 11 eV, the mean ε₂, smoothed by 0.1 eV, has peaks of 5.6 at 5.5 eV and 5.9 at 9.3 eV.", "The remaining notes are on the crystal's structure and ground state.", "Learned potentials relaxed some other structures of this formula and put them higher, and DFT didn't calculate them, so one may still be lower."]}, "run_times": {"this_property": ["HSE06 single point with band energies (56 atoms, 8 k-points, bands at 4 k-points): 53 s on 32 vCPUs (AMD EPYC).", "r²SCAN single point with independent-particle optics (56 atoms, 24 k-points, 12-point k-mesh for the optics, 543 bands, k·p interpolation between the k-points): 2.4 min on 16 vCPUs (AMD EPYC).", "r²SCAN single point with independent-particle optics (56 atoms, 24 k-points, 1 k-point for the optics, 228 empty bands): 59 s on 16 vCPUs (AMD EPYC).", "Together these used 82 vCPU-minutes."]}}